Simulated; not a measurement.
{"formula": "Zn2OS", "space_group": "I-42d", "property": "point defect", "of": {"defect": "Al on Zn's site"}, "method": {"name": "HSE06 supercell at one k-point, with the atoms held where r²SCAN left them after a search in PBEsol, and corrected for its size", "program": "VASP 6.6.1, with our DFT code for the band gap and the permittivities, and pydefect 0.10.1 for the correction"}, "notes": ["Charges from +1 to −1 were calculated, in a supercell of 64 atoms whose images lie 9.9 Å apart. There, at one mean-value k-point, away from Γ, VASP relaxed eleven defect structures with PBEsol, and then, with r²SCAN, the best at each charge that the defect held. A relaxation stops, often at its first step in the second functional, once it is predicted to gain under 4 meV more in the first or 8 meV in the second, and that gain is counted. One that runs out of steps may have up to 50 meV left. The size correction (after Kumagai and Oba) uses a static permittivity of 9.4 to 9.7 by axis.", "Only the nearest neighbours are listed, so longer bonds may be left out.", "The remaining notes are on the crystal's structure and ground state.", "The gap of an oxide of Zn, Cd, In or tetravalent Sn in r²SCAN is often half the real one."], "caution": "Some of these results are doubtful; see the notes after them.", "values": {"host_band_gap_eV": 2.56, "stable_charges": [1, 0], "transition_levels": [{"charges": "+1/0", "above_valence_band_eV": 2.53, "below_conduction_band_eV": 0.03, "kind": "shallow donor"}]}, "structure": {"cell": {"a": 4.958, "c": 9.901}, "sites": [["Zn", "8d", 0.1943, 0.25, 0.125], ["O", "4a", 0, 0, 0], ["S", "4b", 0, 0, 0.5]], "relaxed_in": "r²SCAN", "starting_structure": "a calculated one from the Open Quantum Materials Database"}, "ground_state": {"method": "r²SCAN", "program": "our DFT code", "energy_above_hull_meV_per_atom": 65, "magnetic_order": "none"}, "notes_on_the_results": {"notes": ["VASP then ran HSE06 on two of the defect's structures and on the perfect cell, with the atoms held. Those are the states that were stable in r²SCAN or might become so, and the hybrid hasn't tested any other charge. The valence-band top is the perfect cell's highest level, moved by r²SCAN's step from its k-point to the true top, and the gap of 2.6 eV is HSE06's by our DFT code.", "As the Fermi level rises through the gap, the defect's charge goes from +1 to 0. (+1/0) is shallow: no deeper state of its electron was found, and a hydrogen-like model with a calculated band mass of 0.19 free-electron masses binds it by roughly 0.029 eV. No negative state was found to be stable in the gap.", "Counting from the valence-band top, the study from r²SCAN's energies, in the same gap, has (+1/0) shallow, about 0.029 eV from the conduction-band bottom by a hydrogen-like model.", "At a charge of +1, it has 2 O at 1.80 Å and 2 S at 2.25 Å, where Zn had 2 O at 2.00 Å and 2 S at 2.32 Å.", "In HSE06 some of the charge is in a band at a charge of 0, so that state is left out.", "At a charge of −1 the extra electrons spread widely from each of the search's usual starting structures that settled in PBEsol, whose conduction band lies too low. So four distorted starting structures were relaxed again at a k-point where that band lies 0.97 eV higher. The lowest structure that kept those electrons localised was relaxed in r²SCAN at the usual k-point, and kept them there too.", "These further numbers aren't settled. A state at a charge of 0 isn't counted, since some of the charge is in a band. If it is counted, then by HSE06's own states, at +1 and 0, (+1/0) lies 0.56 eV inside the conduction band. The energy of so spread an electron depends on the cell. At its one k-point, the perfect crystal's lowest empty level lies 0.92 eV above the conduction-band bottom, and the electron gains up to 0.13 eV by exchange with itself.", "A shallow level's depth isn't the hybrid's own, since the model takes its mass and permittivity from the study in r²SCAN. HSE06 often makes so wide a gap too narrow, by a few tenths of an eV or, in the widest, by over 2 eV, so levels may lie further from one edge or both than is given, and one just inside the true gap may be missed."], "on_the_method": {"known_error": "Twenty donors' levels were 0.13 eV from measured ones on average, but the eight deeper than 0.1 eV were 0.3 off and the worst 1.2."}}, "run_times": {"this_property": ["Our DFT code, r²SCAN single point (8 atoms, 75 k-points): 6 s on 4 vCPUs (Intel Xeon).", "Our DFT code, HSE06 single point with band energies (8 atoms, 75 k-points, bands at 1 k-point): 17 s on 16 vCPUs (AMD EPYC).", "Our DFT code, r²SCAN single point with band energies (8 atoms, 147 k-points, bands at 4 k-points): 8 s on 4 vCPUs (AMD EPYC).", "Our DFT code, r²SCAN DFPT Γ-point phonons, permittivity and Born charges with their ground state (8 atoms, 128 k-points, 432-point k-mesh for the density and further k-points of its own for the field's response): 28 s on 16 vCPUs (AMD EPYC).", "pydefect, finite-size charge corrections, 12 runs: 2 to 3 s each on 4 vCPUs, summing to 25 s.", "Its runs, timed or not, include those on the perfect crystal, and the semilocal search for the defect's structures."]}}